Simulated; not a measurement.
{"formula": "Rb2InTiI6", "space_group": "P-1", "property": "magnetic ground state among collinear orders", "method": {"name": "r²SCAN+U+rVV10 (U = 1.4 eV on Ti)", "program": "dft", "known_error": "On oxides and halides with a U in our tests, it told rightly whether a magnet has a net moment or is an antiferromagnet in 158 of 184, missed measured ordered moments by 0.3 μB on average, and gave an order to 10 of 11 that really have none. Its competing phases and elements may have used any of our builds. Put on one zero, their energies agreed within 0.13 meV per atom in nine of ten, but about one magnetic run in fifty ended in another state."}, "notes": ["The moments are spins alone, and a site's is that within a sphere whose radius is about 0.4 of its atom's shortest bond.", "The values with spin–orbit coupling rest on a further run, with no atom moved and the spins started along c. All the others leave it out.", "In our tests on five chlorides and bromides, the gap in r²SCAN with a U was up to 1.5 eV too narrow.", "A U can give moments to a compound with one d electron that really has none, as it does the metal SrVO₃, and VO₂, whose ions really pair.", "With a U, an order of the d orbitals can distort a crystal far more than it really does."], "caution": "Some of these results are doubtful; see the notes after them.", "structure": {"cell": {"a": 7.994, "b": 8.255, "c": 8.532, "alpha": 62.31, "beta": 62.85, "gamma": 63.31}, "sites": [["Rb", "2i", 0.2562, 0.2265, 0.2668], ["In", "1a", 0, 0, 0], ["Ti", "1h", 0.5, 0.5, 0.5], ["I", "2i", 0.1798, 0.3531, 0.6746], ["I", "2i", 0.2727, 0.7856, 0.6807], ["I", "2i", 0.3584, 0.7556, 0.1902]], "relaxed_in": "r²SCAN+U+rVV10 (U = 1.4 eV on Ti)", "starting_structure": "a calculated one from the Alexandria database"}, "values": {"magnetic_order": "antiferromagnetic", "kind_of_order_is_decided_in_this_method": true, "net_moment_μB_per_formula_unit": 0.0, "site_moments_μB": {"Ti": [0.99, -0.99]}, "with_spin_orbit": {"sizes_of_spin_moments_μB": {"Ti": 0.99}}, "without_it_on_the_same_k_points": {"sizes_of_spin_moments_μB": {"Ti": 0.99}}, "list_of_orders": [{"order": "the ground state's order (spins opposed in none of the Ti–Ti pairs at 7.99 Å, none at 8.26 Å and all at 8.53 Å)", "energy_meV_per_magnetic_atom": -2.0}, {"order": "spins opposed in none of the Ti–Ti pairs at 7.99 Å, all at 8.26 Å and none at 8.53 Å", "energy_meV_per_magnetic_atom": -2.0}, {"order": "spins opposed in all of the Ti–Ti pairs at 7.99 Å, none at 8.26 Å and none at 8.53 Å", "energy_meV_per_magnetic_atom": -1.9}, {"order": "spins opposed in all of the Ti–Ti pairs at 7.99 Å, all at 8.26 Å and all at 8.53 Å", "energy_meV_per_magnetic_atom": -1.5}, {"order": "parallel spins", "energy_meV_per_magnetic_atom": 0}]}, "ground_state": {"method": "r²SCAN+U+rVV10", "program": "dft", "energy_above_hull_meV_per_atom": 43}, "notes_on_the_results": {"notes": ["By their coarse meshes of k-points, the list's energies can be several meV off.", "The crystal's relaxation began in space group R-3 with 10 atoms in the primitive cell, and didn't keep that symmetry.", "Spins are parallel out to 8.26 Å, and opposed in half of the Ti–Ti pairs at 8.53 Å and in all at 8.63 Å. The spins form alternating (001) layers, 7.2 Å apart. With its spins parallel, the net moment is 1.00 μB per formula unit, which counts the spin outside the spheres too.", "This is the lowest state found from nine collinear starts. The list's distances and energies, per Ti, are from rougher runs with fewer k-points, on the structure relaxed from parallel spins. With the full k-points, and relaxed only where that promised a gain, this state lies 1.7 meV per Ti below parallel spins. Relaxing this order promised next to no gain, so its structure is the one to which the parallel start relaxed. The list leaves out further states, from −0.7 up.", "The electrons with a U may settle in several states, and this is the lowest that a search found in this cell. The orbitals with a U have less symmetry than the starting structure, and the atoms were free to follow."]}}